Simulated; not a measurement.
{"formula": "ErSi", "space_group": "Cmcm", "property": "relaxed structure and ground state", "method": {"name": "OFR2", "program": "VASP 6.6.1", "in_general": "The crystal is relaxed with density functional theory in VASP, a plane-wave PAW code, using OFR2, a meta-GGA functional that takes the density's Laplacian in place of the orbitals' kinetic energy, with spin. DFT starts from a learned potential's guess (PET-MAD or PET-OMat) where that lies near the starting structure, and from the starting structure too where the guess goes far. A few collinear magnetic orders are tried wherever a moment survives, and the relaxation keeps the starting symmetry unless such an order lowers it. All this is at 0 K, for perfectly ordered crystals, without zero-point energy, spin–orbit coupling, a Hubbard U or long-range dispersion forces. VASP gives the energies, forces and stresses, and our own optimiser moves the atoms and the cell, with the stress corrected for the finite cutoff. In our tests 14 of 17 magnets with up to four atoms gave a result, for 4 to 38 core-hours each, and most larger ones hadn't after three hours on 16 CPUs. Its stress missed its energy's slope by enough to move the volumes of elemental H, Mn and Fe by 4 to 5%, and its forces on Zr were noisy by up to 0.08 eV/Å. Two elements that it doesn't take here converged in it to energies that seem too low by over 0.1 eV per atom, and a compound could do the same.", "caveats": ["Holding 4f in the core can leave false steps in formation energy against La and Lu, which keep it in the valence. We haven't measured them in OFR2. A frozen 4f shell overstates the lanthanides' contraction. In our r²SCAN tests against measured cells, insulators' volumes were typically 2% too large with Pr or Nd and 1 to 2% too small with Dy to Tm, against 0.5% too large with Y, La or Lu.", "In our tests this functional took one or more elements, which it isn't run on, to energies that seem too low by over 0.1 eV per atom. A compound could do the same.", "Our PAW files hold the 4f electrons of Er in the core, as those of a trivalent ion, so its 4f moments and levels are left out unless a method treats that shell by name."]}, "notes": ["Er is calculated as trivalent, with its 4f electrons held in the core, so their moment and levels are left out.", "Holding 4f in the core can leave false steps in formation energy against La and Lu, which keep it in the valence. We haven't measured them in OFR2. A frozen 4f shell overstates the lanthanides' contraction. In our r²SCAN tests against measured cells, insulators' volumes were typically 2% too large with Pr or Nd and 1 to 2% too small with Dy to Tm, against 0.5% too large with Y, La or Lu."], "structure": {"cell": {"a": 4.194, "b": 10.355, "c": 3.782}, "sites": [["Er", "4c", 0, 0.1402, 0.25], ["Si", "4c", 0, 0.4222, 0.25]], "relaxed_in": "OFR2", "starting_structure": "a measured one from the Crystallography Open Database", "before_relaxation": {"space_group": "Cmcm", "cell": {"a": 4.195, "b": 10.353, "c": 3.779}, "sites": [["Er", "4c", 0, 0.142, 0.25], ["Si", "4c", 0, 0.413, 0.25]]}}, "values": {"volume_Å3_per_atom": 20.53, "density_g_per_cm3": 7.9, "formation_energy_eV_per_atom": -0.865, "band_gap_eV": 0.0, "magnetic_order_without_4f_moments": "none"}, "measured": ["Measured at an unlisted temperature: a = 4.195 Å, b = 10.353 Å and c = 3.779 Å (Thuéry et al., Journal of Magnetism and Magnetic Materials 109, 197, 1992; COD 1528129). The relaxed volume is 0.1% larger. In the measured cell, the relaxed fractional coordinates put every atom within 0.10 Å of its measured place. One Si atom's 2 nearest Si in the measured crystal lie at a mean of 2.61 Å, and in the relaxed one the same atoms lie at a mean of 2.48 Å. Either the calculation or the measurement may be at fault, since published coordinates are often much less sure than the cell."], "notes_on_the_results": {"notes": ["Relaxed ErSi: space group Cmcm, 4 atoms in the primitive cell, 20.53 Å³ per atom, 7.90 g/cm³", "Neighbours: Er has 7 Si (4 at 2.90, 1 at 2.92 and 2 at 3.08 Å) and 6 Er (2 at 3.47 and 4 at 3.63 Å). Si has 2 Si at 2.48 Å (99° apart) and 7 Er (4 at 2.90, 1 at 2.92 and 2 at 3.08 Å).", "Formation energy: −0.865 eV per atom, from hcp Er (space group P6_3/mmc) and Si (space group Fd-3m).", "Magnetism: no moments. No lower state came from starting with parallel spins. Er's 4f moment is left out, since its 4f electrons are held in the core.", "Band gap (OFR2): none, so it is a metal. The density of states at the Fermi level, averaged over about 0.1 eV, is 0.48 per eV per atom."]}, "run_times": {"this_calculation": ["VASP, OFR2 single point, 3 runs (4 atoms, light settings): from 26 s (270 k-points) to 3.9 min (75 k-points, spin-polarised) on 4 vCPUs, summing to 7.0 min.", "The learned potential PET-OMat, finite-difference Hessian to precondition DFT's relaxation, 2 runs (4 atoms): 6 to 10 s each on 4 vCPUs (AMD EPYC).", "VASP, OFR2 relaxation (4 atoms, 216 k-points, 3 steps): 2.6 min on 4 vCPUs (AMD EPYC).", "VASP, OFR2 relaxation (4 atoms, 1,408 k-points, 3 steps): 2.8 min on 16 vCPUs (AMD EPYC).", "VASP, OFR2 single point with band energies (4 atoms, 576 k-points, bands at 220 k-points): 80 s on 16 vCPUs (AMD EPYC).", "Together these used 1.8 vCPU-hours."]}}